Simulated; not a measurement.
{"material": "A free film of polar orthorhombic (Pca2₁) Hf0.5Zr0.5O2 with (001) faces, 4 layers of cations thick, at its crystal's own lattice, bare", "series": ["A free film of polar orthorhombic (Pca2₁) Hf0.5Zr0.5O2 with (001) faces, at its crystal's own lattice, bare. What changes is the thickness.", "A free film of a compound in the phase polar orthorhombic (Pca2₁) with (001) faces, 4 layers of cations thick, at its crystal's own lattice, bare. What changes is the compound.", "A free film of Hf0.5Zr0.5O2 with faces that come from the fluorite cube's {100}, 4 layers of cations thick, at its crystal's own lattice, bare. What changes is the phase and its face.", "A free film of polar orthorhombic (Pca2₁) Hf0.5Zr0.5O2 with (001) faces, 4 layers of cations thick, bare. What changes is the strain.", "A free film of polar orthorhombic (Pca2₁) Hf0.5Zr0.5O2 with (001) faces, 4 layers of cations thick, at its crystal's own lattice. What changes is what cancels the polarisation's bound charge.", "A free film of polar orthorhombic (Pca2₁) Hf0.5Zr0.5O2 with (001) faces, 4 layers of cations thick, at its crystal's own lattice, with both faces ended alike. What changes is the ending."], "method": "Plane-wave PAW DFT in VASP 6.6.1, with static nuclei and a 600 eV cutoff, on a neutral periodic film of Zr4Hf4O16 with 14 Å of vacuum and a dipole correction. It was cut from the crystal's r²SCAN+rVV10 structure (indexed on a cell of 5.249, 5.038 and 5.061 Å at 90.0°, 90.0° and 90.0°), with a face of 5.038 × 5.249 Å at 90.0°. Hf and Zr fill alternate planes, which cross the film. Energies are on a 2×2 k-mesh that is shifted off Γ. Levels are on a 2×2 one with Γ, which can miss a band's edge, and so are HSE06's energies, as differences from r²SCAN+rVV10's. One-shot HSE06 is HSE06's energy and levels on r²SCAN+rVV10's orbitals, without self-consistency. There is no vibrational energy, substrate or electrode. The learned potential PET-MAD, with an electrostatic term of ours, relaxed 324 arrangements of a face on 1 cut between the layers of cations, with the inside held, and then 52 whole films. It also relaxed 2 starts made from the forms that like films take at another thickness or strain, in a smaller cell or in a like compound, or from its own with Hf and Zr exchanged. With steps from PET-MAD, r²SCAN+rVV10 relaxed 7 structures, and this is the lowest. The others ended +0.02, +0.23, +0.23, +1.02, +1.02 and +1.03 eV from it. One that only DFT keeps may have little or no barrier against leaving its phase. No larger cell was searched, and no other phase unless this film or a like one fell into it. Every atom was free, with no symmetry. The other functionals' values are single points on that structure and on its crystal's. By our own marks, a film keeps its phase if at most a twentieth of its middle layers' bonds break, as few are new, and as vectors they lie within 0.35 Å of the crystal's on average. A bond that moves by over 1.2 Å counts as broken.", "known_errors": ["r²SCAN+rVV10's bare surface energies, as means over Wulff shapes, against 17 measured on oxides, nearly all by calorimetry on powders: 28% off on average (our mark is 25%), and 7 are too large in size; the changes between them are 79% off (mark 50%), and 37 of 49 go the right way. This missed our marks. The measurements disagree too: monoclinic ZrO2 has 3.45 J/m² by its heat of solution (Radha et al., 2009), and 1.93 by that of adsorbing water (Drazin and Castro, 2015).", "r²SCAN+rVV10's shifts of the outer atoms, against 18 from diffraction on TiO2, Al2O3, MgO and ZnO: 64% off on average (our mark is 40%), and 12 are too large in size; 16 of 18 have the right sign. This missed our marks.", "The crystals' ionisation energies in HSE06, one-shot or self-consistent, against 9 from photoemission on oxides and GaN: 7% off on average (our mark is 10%), and 3 are too large in size; the changes between them are 71% off (mark 50%), and 24 of 27 go the right way. This missed our marks.", "A search with twice the effort, from another seed, found a lower form, by over 0.02 J/m², in 0 of 40 bare films that keep their phase. The largest gain was 0.00 J/m², or 0% of their mean surface energy.", "The records give the forms so found, but a film with no such start may have missed as much.", "In PBEsol, Quantum ESPRESSO's energies for each area differ from VASP's by 1.1% on average, in 82 of our bare films.", "On average over the 306 of our bare Hf0.5Zr0.5O2 films that had both, one-shot HSE06 differs from self-consistent HSE06 by 0.2% in the energy for each area, +0.05 eV (+0.6%) in the ionisation energy and +0.13 eV (+2.4%) in the gap."], "doubts": ["Some of these results are doubtful; see the notes after them."], "thickness_at_the_crystal's_density_nm": 1.01, "r²SCAN+rVV10_phase": "Of the 42 bonds that its middle has as cut, it has broken 9, and it has made 0 new. As vectors they lie 0.63 Å from the crystal's. The coordination there is 6.1. So it has left its phase, as it was cut. Of the compound's crystals that we calculated, each turned and strained to fit, the nearest to its middle is monoclinic (P2₁/c), with the atoms a root-mean-square 0.20 Å off, and the next is non-polar orthorhombic (Pbcn), at 0.32 Å. That is no close fit.", "energies": {"about": "The film's energy over that of its crystal, for the area of its two faces, so it's their mean.", "excess_energy_J_per_m2": {"r²SCAN+rVV10": 1.793, "r²SCAN": 1.508, "PBEsol": 1.456, "LDA": 1.763, "one-shot HSE06": 1.359, "HSE06": 1.357, "spread_as_percent_of_the_main_value": 24}, "the_compound's_usual_phase": "monoclinic (P2₁/c)", "the_film's_energy_over_that_phase's_crystal_meV_per_cation": {"r²SCAN+rVV10": 779.0, "r²SCAN": 677.7, "PBEsol": 656.5, "LDA": 771.5, "one-shot HSE06": 627.5, "HSE06": 627.0}, "its_own_crystal's_part_of_that_meV_per_cation": {"r²SCAN+rVV10": 39.3, "r²SCAN": 55.3, "PBEsol": 55.8, "LDA": 43.9, "one-shot HSE06": 66.7, "HSE06": 67.1}}, "r²SCAN+rVV10_stress": {"about": "The film's stress beyond its crystal's, as the mean of its two faces. It's positive where a face would shrink, and x is along the cell's first axis.", "excess_stress_N_per_m": {"xx": 1.53, "yy": 4.35, "xy": 5.57}}, "r²SCAN+rVV10_polarisation": {"the_crystal's_bound_charge_by_formal_charges": "0.91 e on each face of the cell (55 μC/cm²), positive on the bottom"}, "levels_eV": {"the_top's_vacuum_over_the_bottom's": {"r²SCAN+rVV10": 0.0, "r²SCAN": 0.0, "PBEsol": 0.0, "LDA": 0.0, "HSE06": 0.0}, "about_the_edges": "Against the vacuum beside each face. The film's own edges are its last filled and first empty levels, wherever in the film they lie.", "the_film's_own_edges": {"r²SCAN+rVV10": {"top": {"ionisation_energy": 7.35, "electron_affinity": 3.21}, "bottom": {"ionisation_energy": 7.34, "electron_affinity": 3.21}, "gap": 4.13}, "one-shot HSE06": {"top": {"ionisation_energy": 8.11, "electron_affinity": 2.77}, "bottom": {"ionisation_energy": 8.11, "electron_affinity": 2.77}, "gap": 5.34}, "HSE06": {"top": {"ionisation_energy": 8.05, "electron_affinity": 2.84}, "bottom": {"ionisation_energy": 8.05, "electron_affinity": 2.83}, "gap": 5.22}}}, "r²SCAN+rVV10_structure": {"about": "Coordinations are Hoppe's effective ones, with their weighted bond lengths. An anion's charge is Bader's, with its hydrogens'. A face's anions are those down to 1.2 Å under its outer layer of cations.", "space_group_within_0.05_A": "P-1", "its_cut_leaves_two_like_faces": false, "the_crystal": {"coordination": 6.8, "bond_A": 2.139, "bader_charge_e": 2.67, "anions": ["4 O on 3 cations at 2.11 Å, -1.33 e", "4 O on 4 cations at 2.18 Å, -1.34 e"]}, "layers_of_cations_from_the_top": {"coordination": [4.9, 6.1, 6.1, 4.9], "bond_A": [2.058, 2.113, 2.113, 2.058], "bader_charge_e": [2.6, 2.66, 2.66, 2.6]}, "spacings_between_them_A": [2.647, 2.663, 2.647], "their_changes_from_the_crystal's_percent": [4.6, 5.2, 4.6], "each_face's_anions_and_any_foreign_ones_inside": {"top": ["2 O on 2 cations at 2.03 Å, -1.28 e", "1 O on 3 cations at 2.06 Å, -1.28 e", "1 O on 4 cations at 2.24 Å, -1.37 e"], "bottom": ["2 O on 2 cations at 2.03 Å, -1.28 e", "1 O on 3 cations at 2.06 Å, -1.28 e", "1 O on 4 cations at 2.24 Å, -1.37 e"]}, "cell_A": [[5.038, 0.0, 0.0], [-0.002, 5.249, 0.0], [0.0, 0.0, 24.0]], "fractional_positions": {"O": "0.6403 0.7905 0.7081; 0.0894 0.2990 0.6955; 0.1551 0.7919 0.6382; 0.5563 0.2452 0.6234; 0.6258 0.7350 0.6001; 0.0177 0.1804 0.5816; 0.0962 0.6871 0.5293; 0.4761 0.2392 0.5094; 0.5575 0.7571 0.4906; 0.9374 0.3095 0.4707; 0.0159 0.8162 0.4184; 0.4078 0.2616 0.3999; 0.4774 0.7515 0.3766; 0.8785 0.2049 0.3618; 0.9444 0.6977 0.3045; 0.3935 0.2062 0.2919", "Zr": "0.3979 0.5425 0.6712; 0.7815 0.4511 0.5485; 0.2520 0.5455 0.4515; 0.6359 0.4542 0.3288", "Hf": "0.8636 0.0315 0.6603; 0.3372 0.9532 0.5624; 0.6964 0.0433 0.4376; 0.1702 0.9653 0.3397"}}, "notes_on_the_results": {"doubts": ["This film has left the phase that it was cut from, so its values are those of what it became, and its energy for each area isn't that phase's surface energy. "]}, "run_times": ["a crystal's r²SCAN+rVV10 relaxation in VASP, with steps from PET-MAD, 6 runs (12 to 24 atoms): 219 to 776 s each on 16 vCPUs (AMD EPYC, Intel Xeon).", "a search of the faces with the learned potential PET-MAD, 2 runs (24 atoms): 175 to 533 s each on 16 vCPUs (Intel Xeon).", "a film's r²SCAN+rVV10 relaxation in VASP, with steps from PET-MAD, 8 runs (24 atoms): 247 to 2,209 s each on 16 vCPUs (AMD EPYC, Intel Xeon).", "relaxations with the learned potential PET-MAD (24 atoms): 41 s on 8 vCPUs (AMD EPYC).", "a film's single points in VASP, in r²SCAN+rVV10, r²SCAN, PBEsol and the LDA, with Bader's charges by critic2 (24 atoms): 249 s on 16 vCPUs (Intel Xeon).", "a film's one-shot HSE06 single point in VASP, after one in r²SCAN+rVV10 (24 atoms): 152 s on 16 vCPUs (AMD EPYC).", "a film's HSE06 single point in VASP, after one in r²SCAN+rVV10 (24 atoms): 1,801 s on 16 vCPUs (AMD EPYC).", "a crystal's single points in VASP, in r²SCAN+rVV10, r²SCAN, PBEsol and the LDA, with Bader's charges by critic2 (12 atoms): 192 s on 8 vCPUs (AMD EPYC).", "a crystal's one-shot HSE06 single point in VASP, after one in r²SCAN+rVV10, 3 runs (12 atoms): 125 to 210 s each on 8 vCPUs (AMD EPYC).", "a crystal's HSE06 single point in VASP, after one in r²SCAN+rVV10 (12 atoms): 576 s on 16 vCPUs (Intel Xeon).", "a crystal's single points in VASP, in r²SCAN+rVV10, r²SCAN, PBEsol and the LDA, with Bader's charges by critic2, 2 runs (12 atoms): 215 to 322 s each on 16 vCPUs (AMD EPYC).", "a crystal's HSE06 single point in VASP, after one in r²SCAN+rVV10, 2 runs (12 atoms): 929 to 1,308 s each on 32 vCPUs (AMD EPYC)."]}